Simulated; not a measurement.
{"material": "amorphous Si₇₂Ca₁₆P₆Ti₆ oxide", "family": "silicate glasses and oxynitrides", "design": {"base": "Si", "second": "Ti", "second_percent": 6, "third": "P", "third_percent": 6, "fourth": "Ca", "fourth_percent": 16, "nitrogen": 0}, "nominal_atomic_percent": {"Ca": 5.57, "O": 65.16, "P": 2.09, "Si": 25.09, "Ti": 2.09}, "method": "One cell of this glass, which learned potentials quenched from the melt and DFT then relaxed. One cell's values scatter about the glass's. Springs kept the hot anions from pairing. So fast a quench leaves more disorder than a real glass has, and the composition may really crystallise or unmix. VASP then calculated the cells in r²SCAN+rVV10 at one k-point, without spin. A cell counts as relaxed if no force is over 0.15 eV/Å. A learned potential proposes how the ions follow a strain or a field, and directions in which it slides are pinned. That can leave one cell's modulus a fifth too high. The moduli are Voigt's averages, an upper bound. Neighbours are counted within 1.32 times the cation's usual distance to its three nearest anions, and their means are over the cations. The mean bond length averages each kind of bond's median. The formation energy is from the elements' crystals and molecules, whose runs had their own cutoff and k-meshes, with no correction. The electrons' responses are plain r²SCAN's. The spectrum is of independent electrons on a finer mesh, with the empty bands raised by HSE06's shift. Tauc's line is fitted where α is 30,000 to 200,000 per cm, and no gap is given where it ends well below the cells' lowest transitions. The index is at 633 nm, from ε∞ in a finite field, with that spectrum's dispersion.", "check_against_measurements": {"summary": "Against measurements on dense films and bulk glasses of oxides and oxynitrides, this method's mean error, and its root-mean-square error in a change, were: density 1% low and 5% (45 cases); Young's modulus 18% low and 21% (29 cases); index 1% high and 3% (34 cases); dielectric constant κ 3% low and 37% (76 cases); Tauc gap 13% low and 23% (31 cases, and 1 with no value). Over amorphous materials of all sorts, they were 1% high and 2% for 50 bond lengths, and 1% high and 13% for 53 coordination numbers. No formation energy or thermal conductivity was compared.", "properties": {"density": {"bar": "met", "least_change_taken_as_resolved": "12%"}, "Young's modulus": {"bar": "missed, with an error in a change of 21% (23% among films), against a bar of 11% and 64% for predicting no change", "least_change_taken_as_resolved": "26%"}, "refractive index": {"bar": "missed, with an error in a change of 4.1% among films, against a bar of 3.5% and 19% for predicting no change", "least_change_taken_as_resolved": "7%"}, "dielectric constant κ": {"bar": "missed, with an error in a change of 37% (45% among films), against a bar of 15% and 90% for predicting no change", "least_change_taken_as_resolved": "57%"}, "Tauc gap": {"bar": "missed, with an error in a change of 23%, against a bar of 9% and 39% for predicting no change", "least_change_taken_as_resolved": "26%"}, "mean bond length": {"bar": "missed, with an error in a change of 2.7% among films, against a bar of 2% and 22% for predicting no change", "least_change_taken_as_resolved": "4%"}, "mean coordination number": {"bar": "missed, with an error in a change of 13% (15% among films), against a bar of 10% and 69% for predicting no change", "least_change_taken_as_resolved": "17%"}}}, "atoms_in_the_cell": {"Ca": 5, "O": 66, "P": 2, "Si": 25, "Ti": 3}, "density_g_per_cm3": 2.605, "youngs_modulus_gpa": 57.856, "mean_coordination": 4.314, "mean_bond_length_angstrom": 1.785, "formation_energy_ev_per_atom": -3.003, "bulk_modulus_gpa": 39.4, "shear_modulus_gpa": 23.045, "failures": [], "structure_from_the_learned_potential": {"cubic_cell_side_angstrom": 11.171, "positions_angstrom": {"Ca": [[2.442, 8.392, 9.609], [2.306, 3.415, 5.885], [1.738, 0.364, 4.715], [7.692, 8.182, 9.726], [1.308, 7.217, 4.936]], "O": [[2.852, 10.43, 2.232], [6.647, 4.175, 5.978], [6.046, 2.114, 7.162], [0.683, 2.73, 4.547], [9.597, 5.076, 2.069], [5.308, 2.629, 2.368], [3.338, 7.861, 2.992], [9.289, 6.378, 10.089], [4.502, 2.972, 5.3], [3.681, 6.558, 5.21], [5.92, 10.646, 6.95], [8.809, 1.246, 10.131], [8.755, 9.266, 5.327], [9.217, 3.773, 9.383], [8.151, 10.893, 3.416], [10.026, 7.746, 0.978], [4.165, 0.075, 5.041], [6.157, 9.599, 4.6], [7.001, 8.821, 2.278], [3.078, 1.543, 3.111], [1.485, 10.226, 8.114], [6.567, 1.895, 4.736], [0.473, 5.662, 0.02], [5.327, 4.648, 8.24], [10.891, 2.559, 10.94], [10.346, 9.53, 3.129], [4.291, 8.815, 6.264], [3.782, 6.968, 8.014], [10.358, 9.38, 7.258], [10.199, 0.22, 5.092], [1.339, 5.366, 6.229], [2.073, 3.523, 10.825], [7.271, 4.122, 2.766], [9.587, 2.624, 5.882], [5.812, 7.112, 3.852], [7.731, 10.059, 10.774], [5.643, 0.072, 2.729], [5.418, 3.736, 0.243], [5.938, 6.62, 6.603], [10.97, 6.964, 3.251], [8.284, 8.103, 7.496], [6.609, 1.268, 0.389], [2.077, 1.337, 6.785], [8.542, 3.159, 0.697], [4.27, 5.296, 2.847], [7.855, 5.447, 8.005], [1.284, 9.413, 5.563], [10.451, 5.63, 7.908], [10.2, 7.342, 5.841], [3.416, 8.693, 0.335], [4.02, 1.261, 0.581], [8.281, 0.644, 7.006], [8.371, 6.866, 3.497], [6.543, 6.291, 1.514], [1.61, 5.208, 8.81], [6.556, 0.585, 9.116], [1.209, 7.611, 7.473], [1.522, 1.168, 0.914], [0.34, 7.968, 9.966], [1.195, 8.561, 1.807], [1.537, 1.32, 9.435], [5.839, 6.909, 9.877], [3.162, 5.909, 10.663], [9.513, 2.715, 3.202], [10.052, 4.857, 4.592], [10.812, 0.954, 7.601]], "P": [[9.354, 8.393, 6.503], [5.943, 2.808, 5.782]], "Si": [[9.391, 10.269, 4.22], [4.44, 7.234, 6.554], [1.219, 0.719, 7.97], [0.792, 9.163, 7.061], [4.279, 6.697, 3.655], [2.898, 0.791, 1.668], [8.727, 3.704, 2.186], [10.874, 8.272, 2.248], [6.767, 0.677, 7.557], [10.338, 3.22, 4.54], [9.698, 5.935, 3.439], [6.985, 7.261, 2.739], [6.732, 10.136, 3.192], [9.211, 5.285, 8.846], [5.098, 10.097, 5.692], [5.358, 2.169, 0.787], [9.35, 2.679, 10.564], [7.451, 0.392, 10.466], [2.795, 8.855, 1.751], [0.821, 5.969, 7.6], [1.24, 2.125, 10.803], [1.794, 5.076, 10.433], [10.682, 6.965, 10.837], [9.713, 1.114, 6.432], [6.466, 5.233, 7.255]], "Ti": [[4.887, 1.385, 3.748], [4.596, 5.901, 9.42], [5.75, 4.636, 1.877]]}}, "structure_relaxed_by_dft": {"cubic_cell_side_angstrom": 11.132, "positions_angstrom": {"Ca": [[2.456, 8.328, 9.619], [2.345, 3.361, 5.879], [1.728, 0.314, 4.693], [7.641, 8.117, 9.68], [1.265, 7.119, 4.952]], "O": [[2.757, 10.411, 2.258], [6.653, 4.214, 5.863], [6.099, 2.162, 7.067], [0.701, 2.7, 4.559], [9.555, 5.064, 2.084], [5.243, 2.65, 2.328], [3.287, 7.856, 2.992], [9.231, 6.301, 10.061], [4.524, 2.972, 5.23], [3.646, 6.536, 5.195], [5.877, 10.652, 6.962], [8.813, 1.145, 10.19], [8.773, 9.229, 5.28], [9.005, 3.692, 9.338], [8.163, 10.895, 3.4], [9.961, 7.721, 0.96], [4.16, 0.097, 5.008], [6.183, 9.615, 4.609], [7.019, 8.817, 2.285], [3.043, 1.564, 3.109], [1.492, 10.148, 8.114], [6.585, 1.912, 4.645], [0.459, 5.62, 0.058], [5.28, 4.629, 8.111], [10.875, 2.624, 10.735], [10.364, 9.542, 3.09], [4.27, 8.805, 6.23], [3.772, 6.941, 7.997], [10.32, 9.327, 7.245], [10.215, 0.231, 5.098], [1.343, 5.281, 6.237], [2.115, 3.513, 10.844], [7.219, 4.104, 2.75], [9.58, 2.634, 5.917], [5.764, 7.144, 3.829], [7.543, 9.988, 10.692], [5.634, 0.089, 2.709], [5.36, 3.743, 0.194], [5.916, 6.639, 6.538], [10.921, 6.975, 3.239], [8.206, 8.119, 7.453], [6.553, 1.278, 0.396], [2.108, 1.275, 6.76], [8.557, 3.111, 0.728], [4.251, 5.296, 2.822], [7.824, 5.459, 7.929], [1.273, 9.335, 5.555], [10.428, 5.496, 7.931], [10.122, 7.267, 5.868], [3.473, 8.738, 0.345], [3.947, 1.258, 0.575], [8.281, 0.613, 6.984], [8.325, 6.841, 3.53], [6.533, 6.289, 1.51], [1.638, 5.149, 8.817], [6.548, 0.731, 9.08], [1.195, 7.53, 7.457], [1.441, 1.192, 0.935], [0.324, 7.886, 9.902], [1.191, 8.496, 1.694], [1.616, 1.298, 9.418], [5.837, 6.795, 9.833], [3.147, 5.939, 10.657], [9.472, 2.711, 3.242], [10.067, 4.857, 4.593], [10.81, 0.941, 7.62]], "P": [[9.305, 8.363, 6.485], [5.979, 2.835, 5.686]], "Si": [[9.405, 10.26, 4.196], [4.407, 7.226, 6.53], [1.26, 0.681, 7.966], [0.793, 9.088, 7.06], [4.242, 6.693, 3.639], [2.826, 0.806, 1.676], [8.69, 3.685, 2.208], [10.844, 8.262, 2.207], [6.764, 0.72, 7.52], [10.324, 3.216, 4.562], [9.663, 5.931, 3.451], [6.964, 7.258, 2.742], [6.74, 10.139, 3.186], [9.136, 5.207, 8.817], [5.091, 10.087, 5.683], [5.289, 2.177, 0.754], [9.299, 2.628, 10.522], [7.38, 0.387, 10.438], [2.782, 8.844, 1.738], [0.823, 5.886, 7.609], [1.252, 2.135, 10.754], [1.8, 5.059, 10.446], [10.621, 6.908, 10.798], [9.718, 1.112, 6.442], [6.443, 5.244, 7.167]], "Ti": [[4.858, 1.403, 3.715], [4.569, 5.815, 9.38], [5.719, 4.642, 1.836]]}}, "run_times": ["melt and quench on the learned potential PET-MAD-S 1.6 (with VASP's single points, to correct its pressure), 6 runs (98 to 101 atoms): 3,796 to 10,063 s each on 4 vCPUs (AMD EPYC, Intel Xeon).", "r²SCAN+rVV10 relaxation in VASP, 6 runs (98 to 101 atoms): 311 to 2,233 s each on 16 vCPUs (AMD EPYC, Intel Xeon).", "r²SCAN response to a field in VASP, 4 runs (98 to 100 atoms): 939 to 2,693 s each on 16 vCPUs (AMD EPYC, Intel Xeon).", "r²SCAN response to a field in VASP (again, by damped steps, as the Born charges had missed their sum rule), 3 runs (98 to 100 atoms): 1,692 to 2,466 s each on 16 vCPUs (AMD EPYC, Intel Xeon).", "r²SCAN+rVV10 force constants in VASP, 4 runs (98 to 100 atoms): 541 to 4,553 s each on 16 vCPUs (AMD EPYC, Intel Xeon).", "r²SCAN+rVV10 elastic constants in VASP, 6 runs (98 to 101 atoms): 976 to 1,575 s each on 16 vCPUs (AMD EPYC, Intel Xeon).", "HSE06 levels in VASP, 4 runs (98 to 100 atoms): 145 to 193 s each on 16 vCPUs (AMD EPYC, Intel Xeon).", "r²SCAN optical spectrum in VASP, 4 runs (98 to 100 atoms): 462 to 857 s each on 16 vCPUs (AMD EPYC, Intel Xeon)."]}